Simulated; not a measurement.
{"formula": "ZrSnS2", "space_group": "P6_3/mmc", "property": "plasma frequency and Fermi velocity", "method": {"name": "r²SCAN", "program": "The DFT code and BoltzTraP2 26.3.1", "known_error": "In our tests on 28 metals, its plasma frequencies missed the measured ones by 13% in the median and were mostly too high, most of all in the magnets Fe and FeSn, at 1.7 and 2.6 times the measured."}, "notes": ["BoltzTraP2 interpolated the bands from 280 irreducible k-points. The sums over the Fermi surface are at 300 K, without spin–orbit coupling. The plasma frequency is Drude's, unscreened. All electrons are taken to have one mean free path λ, which isn't calculated. Correlations that make electrons heavier are left out.", "These are the figures of the magnetic order that is given, and can change much with that order.", "The remaining notes are on the crystal's structure and ground state.", "r²SCAN can give a metal moments that are too large, or that the real one lacks, and can choose the wrong order."], "caution": "The crystal's structure or ground state is in some doubt; see the notes after the results.", "values": {"plasma_frequency_eV": 4.06, "rms_fermi_velocity_1e5_m_per_s": 6.69, "resistivity_times_mean_free_path_1e-16_ohm_m2": 22.4, "lowest_plasma_frequency_eV": 2.41, "highest_plasma_frequency_eV": 4.67, "resistivity_times_mean_free_path_along_best_axis_1e-16_ohm_m2": 17.1, "resistivity_times_mean_free_path_along_worst_axis_1e-16_ohm_m2": 60.5, "spin_polarisation_of_current_percent": 6}, "structure": {"cell": {"a": 3.529, "c": 17.553}, "sites": [["Zr", "2c", "1/3", "2/3", 0.25], ["Sn", "2a", 0, 0, 0], ["S", "4e", 0, 0, 0.1597]], "relaxed_in": "r²SCAN", "starting_structure": "a calculated one from the Alexandria database"}, "ground_state": {"method": "r²SCAN", "program": "dft", "energy_above_hull_meV_per_atom": 132, "magnetic_order": "ferromagnetic", "kind_of_order_is_decided_in_this_method": false}, "notes_on_the_results": {"notes": ["The plasma frequency is 4.67 eV in the ab plane and 2.41 along c, with a root mean square of 4.06.", "The resistivity times λ is 17.1 × 10⁻¹⁶ Ω m² in the ab plane and 60.5 along c, with a harmonic mean of 22.4.", "The mean plasma frequency is 2.96 eV for the majority spin and 2.78 eV for the minority spin, which add in squares. In these sums the two spins have 0.25 and 0.08 states per eV and atom, with root-mean-square velocities of 5.59 and 9.35 × 10⁵ m/s. With one relaxation time, the current's spin polarisation is 6%, in favour of the majority spin.", "The remaining notes are on the crystal's structure and ground state.", "The magnetic order is undecided, since the lowest states are too close to rank with confidence."]}, "run_times": {"this_property": ["r²SCAN single point with band energies, 5 runs (8 atoms, 784 k-points, spin-polarised): from 10 s (bands at 42 k-points) to 30 s (bands at 320 k-points) on 16 vCPUs, summing to 90 s.", "BoltzTraP2, band interpolation and Boltzmann transport, 3 runs (8 atoms, 10 bands): from 16 s (42 irreducible k-points) to 21 s (120 irreducible k-points) on 4 vCPUs (Intel Xeon), summing to 56 s.", "Together these used 28 vCPU-minutes."]}}